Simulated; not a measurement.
{"formula": "La2YRh", "space_group": "Cmcm", "property": "electric field gradients and quadrupole couplings", "method": {"name": "r²SCAN", "program": "dft", "known_error": "In our tests on 74 crystals, none a known magnet or with a U, 83 quadrupole couplings lay typically 10% from the measured ones, but small ones can be far off, and in four salts with nearly degenerate d orbitals Fe's Mössbauer splittings were mostly 1.6 to 3 times too large."}, "notes": ["The gradients are for atoms at rest. Vzz is the tensor's principal value of largest size. A coupling is the size of eQVzz/h, for the isotope's tabulated quadrupole moment Q (Stone, IAEA, INDC(NDS)-0833, 2021).", "The gradients are those of the magnetic state, whose order, uneven filling of the orbitals or slight distortion can give a site a gradient or an asymmetry that the structure's symmetry forbids. Where it makes a site's atoms differ, the largest is given. An NQR line leaves out the hyperfine field of that order, which would split it."], "caution": "Some of these results are doubtful; see the notes after them.", "values": {"sites": {"La": {"Vzz_1e21_V_per_m2": 9.55, "asymmetry": 0.11, "Vzz_axis": "along b", "isotope": "139La", "quadrupole_coupling_size_MHz": 47.6, "highest_NQR_line_MHz": 10.2}, "Y": {"Vzz_1e21_V_per_m2": 6.64, "asymmetry": 0.89}, "Rh": {"Vzz_1e21_V_per_m2": 8.42, "asymmetry": 0.61}}}, "structure": {"cell": {"a": 3.904, "b": 11.978, "c": 10.276}, "sites": [["La", "8f", 0, 0.1386, 0.07], ["Y", "4c", 0, 0.4089, 0.25], ["Rh", "4c", 0, 0.7249, 0.25]], "relaxed_in": "r²SCAN", "starting_structure": "a calculated one from the Alexandria database"}, "ground_state": {"method": "r²SCAN", "program": "dft", "energy_above_hull_meV_per_atom": 61, "magnetic_order": "ferromagnetic", "kind_of_order_is_decided_in_this_method": false}, "notes_on_the_results": {"notes": ["At Y and Rh, a coarser mesh of k-points may change the gradient by up to a quarter, or by 0.04 × 10²¹ V/m² where it is small.", "Where the asymmetry is near 1, Vzz's sign and axis say little.", "The remaining notes are on the crystal's structure and ground state.", "Another structure of this formula, one from Alexandria in space group Pnma, lies 39 meV per atom below the crystal.", "The magnetic order is undecided, since a rougher run with opposed spins, which are slight within the atomic spheres, ended near or below parallel spins and wasn't followed up. DFT often gives a metal weak moments that the real one lacks, so this one's may not be real."]}, "run_times": {"this_property": ["r²SCAN single point with electric field gradients, 2 runs (8 atoms, spin-polarised): 69 s (1,800 k-points) and 86 s (768 k-points) on 16 vCPUs."]}}